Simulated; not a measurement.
{"formula": "RbKHgBr4", "space_group": "P2_1/m", "property": "orbital make-up of the electronic states", "method": {"name": "r²SCAN+rVV10, with Löwdin's projections of the states", "program": "our DFT code", "known_error": "In our tests on 61 crystals, our DFT code and VASP agreed within 0.05 eV on a centre and 1 point on a share nine times in ten, but another choice of orbitals often changes a share by 10 to 60% of itself, and typically moves a centre by 0.1 eV, or by 0.3 for an early metal's d and 0.7 for a metal's p."}, "notes": ["Our DFT code projects the states on free atoms' orbitals, made orthogonal by Löwdin's method, and our own script averages over energy, so counts and shares are approximate.", "A shell's centre is the mean energy of the middle 80% of its filled states, over all its element's atoms, and its marks are the means around their 10% and 90% points. Its count includes its share of the bonds, so a formally empty shell has one too.", "Energies are from the valence-band top, and states are counted down to −17 eV. A shell may have gaps between its marks, so its centre is a mean and needn't be a level. Weight in a distant band can pull a mark far out, and the centre too.", "The shares of the highest filled and the lowest empty state are means over any states that are degenerate with them. Those within 0.3 eV can differ, since a flatter band nearby can outweigh that state.", "These states are calculated without spin–orbit coupling, which would split Br 4p, Hg 5d and Rb 4p.", "The remaining notes are on the crystal's structure and ground state.", "The gap of a halide in r²SCAN+rVV10 is typically 25 to 35% too narrow, by our tests."], "caution": "Some of these results are doubtful; see the notes after them.", "structure": {"cell": {"a": 7.517, "b": 7.48, "c": 9.217, "beta": 107.66}, "sites": [["Rb", "2e", 0.2387, 0.25, 0.0563], ["K", "2e", 0.2298, 0.25, 0.5598], ["Hg", "2e", 0.7663, 0.25, 0.6844], ["Br", "2e", 0.5646, 0.25, 0.3992], ["Br", "2e", 0.5846, 0.25, 0.8853], ["Br", "4f", 0.0147, 0.5133, 0.7435]], "relaxed_in": "r²SCAN+rVV10", "starting_structure": "a calculated one from the Alexandria database"}, "values": {"filled_shells": {"Rb 4p": {"electrons_per_atom": 6.0, "centre_eV": -9.45, "lower_mark_eV": -9.5, "upper_mark_eV": -9.4}, "K 3p": {"electrons_per_atom": 6.0, "centre_eV": -12.16, "lower_mark_eV": -12.2, "upper_mark_eV": -12.1}, "Hg 5d": {"electrons_per_atom": 10.0, "centre_eV": -5.64, "lower_mark_eV": -5.8, "upper_mark_eV": -4.2}, "Br 4p": {"electrons_per_atom": 5.6, "centre_eV": -1.24, "lower_mark_eV": -3.0, "upper_mark_eV": -0.5}}, "shares_within_0.3_eV_of_the_valence_band_top_percent": {"Br 4p": 93, "Hg 5d": 6, "the rest": 2}, "shares_within_0.3_eV_of_the_conduction_band_bottom_percent": {"Br 4p": 33, "the rest": 67}, "shares_of_the_highest_filled_state_percent": {"Br 4p": 94, "Hg 5d": 5, "the rest": 1}, "shares_of_the_lowest_empty_state_percent": {"Br 4p": 29, "the rest": 71}}, "ground_state": {"method": "r²SCAN+rVV10", "program": "our DFT code", "energy_above_hull_meV_per_atom": 23, "magnetic_order": "none"}, "notes_on_the_results": {"notes": ["The highest energy at which Rb 4p holds most of the states is −9.38 eV, and the next band begins 3.55 eV above that. The highest energy at which K 3p holds most of the states is −12.08 eV, and the next band begins 2.55 eV above that.", "The rest of the states lies in shells that aren't named, such as most elements' outer s, or in no orbital, as between the atoms. At the conduction-band bottom it is so large that the named shells are a poor description. Most metals' empty p shells aren't projected on, so their neighbours' counts and shares take in part of that weight."]}, "run_times": {"this_property": ["Our DFT code, r²SCAN+rVV10 single point with density of states (14 atoms, 48 k-points, 448-point k-mesh for the density of states): 50 s on 16 vCPUs (Intel Xeon)."]}}